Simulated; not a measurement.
{"formula": "Ti4Au2CN", "space_group": "P-3m1", "property": "electric field gradients and quadrupole couplings", "method": {"name": "r²SCAN", "program": "dft", "known_error": "These runs use's own PAW data, which differ from the ground state's."}, "notes": ["The gradients are for atoms at rest. Vzz is the tensor's principal value of largest size. A coupling is the size of eQVzz/h, for the isotope's tabulated quadrupole moment Q (Stone, IAEA, INDC(NDS)-0833, 2021). A site's number counts its element's sites in the structure's order.", "Spin–orbit coupling is left out, which can move the gradients at and beside Au. In our tests it moved some heavy elements' by next to nothing, and Bi's in Bi₂Se₃ by over half."], "caution": "Some of these results are doubtful; see the notes after them.", "structure": {"cell": {"a": 3.041, "c": 13.565}, "sites": [["Ti", "2d", "1/3", "2/3", 0.0863], ["Ti", "2d", "1/3", "2/3", 0.4169], ["Au", "2d", "1/3", "2/3", 0.7478], ["C", "1a", 0, 0, 0], ["N", "1b", 0, 0, 0.5]], "relaxed_in": "r²SCAN", "starting_structure": "a calculated one from the Open Quantum Materials Database"}, "values": {"sites": {"Ti1": {"Vzz_1e21_V_per_m2": 1.67, "asymmetry": 0.0, "isotope": "49Ti", "quadrupole_coupling_size_MHz": 9.99, "highest_NQR_line_MHz": 2.14}, "Ti2": {"Vzz_1e21_V_per_m2": 1.57, "asymmetry": 0.0, "isotope": "49Ti", "quadrupole_coupling_size_MHz": 9.38, "highest_NQR_line_MHz": 2.01}, "Au": {"Vzz_1e21_V_per_m2": -36.7, "asymmetry": 0.0, "Vzz_axis": "along c", "isotope": "197Au", "quadrupole_coupling_size_MHz": 486, "highest_NQR_line_MHz": 243}, "C": {"Vzz_1e21_V_per_m2": 0.09, "asymmetry": 0.0}, "N": {"Vzz_1e21_V_per_m2": -0.37, "asymmetry": 0.0, "isotope": "14N", "quadrupole_coupling_size_MHz": 0.181, "highest_NQR_line_MHz": 0.136}}}, "ground_state": {"method": "r²SCAN", "program": "dft", "energy_above_hull_meV_per_atom": 55, "magnetic_order": "none"}, "notes_on_the_results": {"notes": ["By Löwdin's projections in the DFT code, Au's d orbitals hold 9.60 electrons, and dxy + dx²−y² − (dxz + dyz)/2 − dz² is +0.07, with z along the axis of Vzz. These counts move charge from anions to cations, so they compare only between sites with like neighbours, and to about 0.03 electron. A positive imbalance makes Vzz more positive, but uneven p orbitals, which aren't counted, often outweigh it.", "The gradient at Au is less sure than the known error says. Those of linear gold(I) were 11 to 38% too small, and those of square-planar gold(III) up to 1.9 mm/s off, most of all where the measured one is near zero.", "At Ti1, Ti2, C and N, a coarser mesh of k-points may change the gradient by up to a quarter, or by 0.04 × 10²¹ V/m² where it is small."]}, "run_times": {"this_property": ["r²SCAN single point with electric field gradients (8 atoms, 4,374 k-points): 36 s on 4 vCPUs (Intel Xeon).", "r²SCAN single point with electric field gradients on a coarser k-mesh as a check (8 atoms, 1,764 k-points): 37 s on 4 vCPUs (Intel Xeon).", "r²SCAN single point (8 atoms, 972 k-points): 20 s on 4 vCPUs (AMD EPYC).", "Together these used 6.2 vCPU-minutes."]}}